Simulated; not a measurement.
{"fragment": "CH3CH(CH3)CH2C(CH3)CH3", "formula": "C7H15", "face": "Ru(10-11)", "about": "Part of a network of reactions for the thermal atomic layer deposition of Ru on itself. The slab was cut from the crystal at rev-vdW-DF2's lattice (a = 2.711, c = 4.276 Å), and is 6.5 Å thick, with its lowest 50% of atoms held. In rev-vdW-DF2 its surface energy is 10% above that of the lowest face that was tried, (0001). In rev-vdW-DF2's tests of this slab with Cl, CO and an adatom, a finer k-mesh than the energies' moved an energy of adsorption by up to 0.02 eV (1.0%), a wider cell (where the site was the same) by 0.008 eV (0.4%), and more held layers by 0.09 eV (4.8%), where the percentages are of those energies' mean size.", "method": "Plane-wave PAW DFT. rev-vdW-DF2 made the structures and vibrations, from starts that learned potentials proposed, and r²SCAN+rVV10, optB88-vdW and RPBE are single points on those structures. optB88-vdW is close kin to rev-vdW-DF2, so their agreement shows little, and RPBE has no dispersion, so it binds large fragments too weakly. A star marks what is adsorbed. Each fragment is alone in its cell on a clean face, where a film that grows is crowded and rough. Energies are electronic, with no zero-point energy unless they say so. The slab is Ru56, with its lowest 28 atoms held, in a cell of 0.93 nm² by 25 Å, with a dipole correction. Its k-mesh is 2×2 shifted for structures and 3×3 for energies, which are extrapolated from a Gaussian smearing of 0.2 eV. Each energy had a search for lower electronic states. rev-vdW-DF2's also tested for a magnet, and the other methods have spin only where it found one. Free molecules and solids were relaxed in rev-vdW-DF2 too, in cells and meshes of their own, and each method has one cutoff for them and the slab. Atoms count as bonded within 1.22 times the sum of their covalent radii plus 0.1 Å, and hollows of different stacking aren't told apart. Wavenumbers are with the slab held still, so by the reduced mass the stretch of a bond to one of its atoms is too low, by up to about half where that atom is much the lighter.", "search": "The learned potential PET-MAD relaxed 112 starts, which were made by docking it at random sites. It then tried 96 changes to the lowest. Another learned potential relaxed 144 more starts. DFT relaxed 5 of the proposed structures.", "known_errors": ["Against 9 binding energies of H, O and small molecules on Ru, Rh and Ir, derived from measurements, the mean absolute error was 0.33 eV (29% of the mean size) in rev-vdW-DF2, 0.49 (43%) in r²SCAN+rVV10, 0.33 (29%) in optB88-vdW and 0.29 (25%) in RPBE. In rev-vdW-DF2, all of them were too strong. RPBE's error is mostly that of NH₃ and two alkanes, which it binds too weakly or not at all. In rev-vdW-DF2, 7 differences between them of over 0.2 eV (0.61 on average) were 25% off, and 100% had the right sign. So rev-vdW-DF2 missed our pass mark (0.2 eV and 25%, with differences under 50% off and 85% right in sign). Trends between faces are barely tested. No measured case had a halogen, a precursor or a large ligand, or was on Mo or a compound.", "A random 75 early fragments were searched again, about three times as hard and from another seed. In rev-vdW-DF2 that found a state over 0.1 eV lower (3% of a mean formation energy) in 6 of them, by at most 0.8 eV. The larger ones among them had had about 50 to 65 starts on PET-MAD, where later ones have 112."], "formation_energy_eV": {"reaction": "7 CH4(g) → CH3CH(CH3)CH2C(CH3)CH3* + 6.5 H2(g)", "rev-vdW-DF2": 3.55, "r²SCAN+rVV10": 3.86, "optB88-vdW": 3.48, "RPBE": 6.24, "range": "2.76 eV, 64% of their mean size (0.38 eV without RPBE)", "signs": "agree"}, "in_rev-vdW-DF2": {"bonded": "C to 1 Ru; H to 1 Ru", "bonds_to_the_slab_Å": {"C5–Ru(s)": [2.17], "H9–Ru(s)": [2.01]}, "own_bonds_Å": {"C1–C5": 1.52, "C5–C6": 1.53, "C5–C10": 1.54, "C10–C13": 1.54, "C13–C15": 1.53, "C13–C19": 1.53}, "bader_charge_e": -0.19, "bader_charges_e": {"C1": -0.0, "C5": -0.12, "C6": -0.03, "C10": 0.03, "C13": 0.07, "C15": 0.02, "C19": 0.03}, "work_function_eV": {"clean": 5.2, "with_it": 4.32}, "d_band_centre_of_the_bonded_atoms_when_clean_eV": -1.37, "largest_move_of_a_slab_atom_Å": 0.11, "wavenumbers_cm-1": "41 62 67 76 98 164 178 202 213 232 263 305 322 366 403 413 429 477 495 768 822 825 874 893 905 929 940 956 1009 1050 1072 1112 1133 1151 1198 1209 1251 1295 1318 1338 1346 1364 1367 1382 1399 1413 1422 1427 1444 1452 1484 2511 2551 2764 2821 2850 2857 2899 2918 2928 2935 2963 2994 2996 2998 3042", "poses_and_their_eV_above_it_on_the_structures_mesh": [["C to 1 Ru (×2); H to 1 Ru", 0.0], ["C to 1 Ru; H to 1 Ru", 0.0], ["C to 1 Ru (×2); H to 1 Ru (×2)", 0.0], ["C to 1 Ru", 0.06]], "structure_Å": "C1 0.00 0.00 2.60; H2 -0.15 -0.14 3.69; H3 -0.59 -0.80 2.10; H4 -0.46 0.96 2.32; C5 1.47 -0.10 2.23; C6 1.95 -1.52 2.54; H7 1.72 -1.80 3.59; H8 3.03 -1.66 2.39; H9 1.35 -2.32 1.99; C10 2.39 0.86 3.03; H11 2.36 0.53 4.09; H12 3.42 0.68 2.68; C13 2.13 2.37 3.03; H14 1.77 2.66 2.00; C15 3.42 3.13 3.30; H16 3.81 2.87 4.30; H17 3.27 4.22 3.27; H18 4.20 2.88 2.56; C19 1.03 2.84 3.99; H20 0.06 2.37 3.79; H21 0.90 3.93 3.92; H22 1.32 2.60 5.03; Ru(s) 1.75 0.22 0.10; Ru(s) 1.73 -2.50 0.02"}, "run_times": ["a search for a fragment's poses with the learned potential PET-MAD (78 atoms): 441 s on 16 vCPUs (AMD EPYC).", "relaxations with a learned potential, and not DFT (78 atoms): 25 s on one shared H100.", "rev-vdW-DF2 relaxation of a slab, 6 runs (56 to 78 atoms): 27 to 476 s each on 16 vCPUs (AMD EPYC, Intel Xeon).", "rev-vdW-DF2 single point on a slab, with a search for lower electronic states, 4 runs (56 to 78 atoms): 19 to 386 s each on 16 vCPUs (AMD EPYC).", "r²SCAN+rVV10 single point on a slab, with a search for lower electronic states, 2 runs (56 to 78 atoms): 107 to 376 s each on 16 vCPUs (AMD EPYC, Intel Xeon).", "optB88-vdW single point on a slab, with a search for lower electronic states, 2 runs (56 to 78 atoms): 68 to 121 s each on 16 vCPUs (Intel Xeon).", "RPBE single point on a slab, with a search for lower electronic states, 2 runs (56 to 78 atoms): 29 to 43 s each on 16 vCPUs (AMD EPYC).", "rev-vdW-DF2 force constants of an adsorbate by finite differences in the DFT code, 4 runs (78 atoms): 312 to 581 s each on 16 vCPUs (AMD EPYC)."]}